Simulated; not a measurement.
{"formula": "SbSe2", "space_group": "Cmcm", "property": "band gap", "method": {"name": "HSE06, without phonons or spin–orbit coupling, but for the values that name the coupling", "program": "dft", "known_error": "In our tests HSE06 closed several narrow gaps, of up to 0.3 eV, and an optical one of 0.75 eV. A zero can also be false where the real crystal has a lower symmetry."}, "notes": ["The calculation keeps the crystal's symmetry, so it could miss a gap that needs orbitals or charges to order, or atoms to pair."], "values": {"band_gap_eV": 0.0, "band_gap_with_spin_orbit_eV": 0.0}, "structure": {"cell": {"a": 3.987, "b": 13.931, "c": 5.563}, "sites": [["Sb", "4c", 0, 0.1622, 0.25], ["Se", "4c", 0, 0.5179, 0.25], ["Se", "4c", 0, 0.8153, 0.25]], "relaxed_in": "r²SCAN+rVV10", "starting_structure": "a calculated one from the Alexandria database"}, "ground_state": {"method": "r²SCAN+rVV10", "program": "dft", "energy_above_hull_meV_per_atom": 93, "band_gap_eV": 0.0, "band_gap_with_spin_orbit_eV": 0.0, "magnetic_order": "none"}, "notes_on_the_results": {"notes": ["When HSE06 is made self-consistent with spin–orbit coupling, there is still no gap.", "The remaining notes are on the crystal's structure and ground state.", "The crystal lies 93 meV per atom above another structure of this formula, one built by analogy with a form of BiSe₂, in space group C2/m, whose strongest bonds, judged by their lengths, form layers."]}, "run_times": {"this_property": ["HSE06 single point with band energies (6 atoms, 135 k-points, bands at 11 k-points): 25 s on 16 vCPUs (AMD EPYC).", "r²SCAN+SOC single point with band energies (6 atoms, 162 k-points, with a search for the band edges over many further k-points): 11 s on 16 vCPUs (AMD EPYC).", "HSE06+SOC single point with band energies (6 atoms, 135 k-points, bands at 2 k-points): 2.9 min on 16 vCPUs (AMD EPYC).", "r²SCAN single point, 2 runs (6 atoms): 6 s (72 k-points) and 15 s (648 k-points) on 4 vCPUs (AMD EPYC).", "r²SCAN single point with band energies (6 atoms, 320 k-points, bands at 235 k-points): 7 s on 16 vCPUs (AMD EPYC).", "Together these used 59 vCPU-minutes."]}}